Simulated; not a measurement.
{"formula": "Hf2PtZn", "space_group": "P4/mmm", "property": "plasma frequency and Fermi velocity", "method": {"name": "r²SCAN", "program": "The DFT code and BoltzTraP2 26.3.1", "known_error": "In our tests on 28 metals, its plasma frequencies missed the measured ones by 13% in the median and were mostly too high, most of all in the magnets Fe and FeSn, at 1.7 and 2.6 times the measured."}, "notes": ["BoltzTraP2 interpolated the bands from 660 irreducible k-points. The sums over the Fermi surface are at 300 K, without spin–orbit coupling. The plasma frequency is Drude's, unscreened. All electrons are taken to have one mean free path λ, which isn't calculated. Correlations that make electrons heavier are left out."], "structure": {"cell": {"a": 3.364, "c": 6.329}, "sites": [["Hf", "2g", 0, 0, 0.2493], ["Pt", "1c", 0.5, 0.5, 0], ["Zn", "1d", 0.5, 0.5, 0.5]], "relaxed_in": "r²SCAN", "starting_structure": "a calculated one from the Alexandria database"}, "values": {"plasma_frequency_eV": 4.75, "rms_fermi_velocity_1e5_m_per_s": 4.88, "resistivity_times_mean_free_path_1e-16_ohm_m2": 11.0, "lowest_plasma_frequency_eV": 4.39, "highest_plasma_frequency_eV": 4.93, "resistivity_times_mean_free_path_along_best_axis_1e-16_ohm_m2": 10.2, "resistivity_times_mean_free_path_along_worst_axis_1e-16_ohm_m2": 12.9}, "ground_state": {"method": "r²SCAN", "program": "dft", "energy_above_hull_meV_per_atom": 109, "magnetic_order": "none"}, "notes_on_the_results": {"notes": ["The plasma frequency is 4.93 eV in the ab plane and 4.39 along c, with a root mean square of 4.75. On their own k-mesh, these sums have 0.65 states per eV and atom at the Fermi level.", "The resistivity times λ is 10.2 × 10⁻¹⁶ Ω m² in the ab plane and 12.9 along c, with a harmonic mean of 11.0."]}, "run_times": {"this_property": ["r²SCAN single point with band energies, 5 runs (4 atoms, 576 k-points): from 12 s (bands at 108 k-points) to 21 s (bands at 320 k-points) on 4 vCPUs (Intel Xeon), summing to 86 s.", "BoltzTraP2, band interpolation and Boltzmann transport, 3 runs (4 atoms, 4 bands): from 4 s (108 irreducible k-points) to 6 s (660 irreducible k-points) on 4 vCPUs (AMD EPYC), summing to 14 s.", "Together these used 6.7 vCPU-minutes."]}}